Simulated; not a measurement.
{"formula": "Hf2TiGa2", "space_group": "P4/mbm", "property": "magnetic ground state among collinear orders", "method": {"name": "r²SCAN", "program": "dft", "known_error": "On metals with no moment on V to Ni or in an f shell in our tests, it told rightly whether a magnet has a net moment or is an antiferromagnet in 4 of 7, gave moments to 7 of 18 that have no magnetic order, and made weak magnets' moments several times too large. Its competing phases and elements may have used any of our builds. Put on one zero, their energies agreed within 0.13 meV per atom in nine of ten, but about one magnetic run in fifty ended in another state."}, "notes": ["The moments are spins alone, and a site's is that within a sphere whose radius is about 0.4 of its atom's shortest bond.", "The values with spin–orbit coupling rest on a further run, with no atom moved and the spins started along c. All the others leave it out.", "r²SCAN can give a metal moments that are too large, or that the real one lacks, and can choose the wrong order."], "caution": "Some of these results are doubtful; see the notes after them.", "values": {"magnetic_order": "antiferromagnetic", "kind_of_order_is_decided_in_this_method": true, "net_moment_μB_per_formula_unit": 0.0, "site_moments_μB": {"Ti": [1.22, -1.22]}, "with_spin_orbit": {"sizes_of_spin_moments_μB": {"Ti": 1.22}}, "without_it_on_the_same_k_points": {"sizes_of_spin_moments_μB": {"Ti": 1.22}}, "list_of_orders": [{"order": "the ground state's order (spins opposed in all of the Ti–Ti pairs at 3.77 Å, none at 4.94 Å and none at 6.98 Å)", "energy_meV_per_magnetic_atom": -44}, {"order": "parallel spins", "energy_meV_per_magnetic_atom": 0}, {"order": "spins opposed in all of the Ti–Ti pairs at 3.77 Å, half at 4.94 Å and half at 6.98 Å", "energy_meV_per_magnetic_atom": 19.8}, {"order": "spins opposed in all of the Ti–Ti pairs at 3.77 Å, half at 4.94 Å and all at 6.98 Å", "energy_meV_per_magnetic_atom": 28}]}, "structure": {"cell": {"a": 7.008, "c": 3.748}, "sites": [["Hf", "4g", 0.177, 0.677, 0], ["Ti", "2b", 0, 0, 0.5], ["Ga", "4h", 0.375, 0.875, 0.5]], "relaxed_in": "r²SCAN", "starting_structure": "a calculated one from the Alexandria database"}, "ground_state": {"method": "r²SCAN", "program": "dft", "energy_above_hull_meV_per_atom": 32}, "notes_on_the_results": {"notes": ["By their coarse meshes of k-points, the list's energies can be several meV off.", "Spins are opposed in all of the Ti–Ti pairs at 3.75 Å and in none at 4.96 Å. The spins form alternating (001) layers, 3.7 Å apart.", "This is the lowest state found from nine collinear starts. The list's distances and energies, per Ti, are from rougher runs with fewer k-points, on the structure relaxed from parallel spins. With the two compared states relaxed and with the full k-points, this state lies 46 meV per Ti below parallel spins. The list leaves out further states, from +36 up."]}}